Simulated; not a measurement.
{"step": "MoF* + H* → Mo* + HF*", "face": "Mo₃Si(110)", "about": "Part of a network of reactions for the thermal atomic layer deposition of Mo3Si on itself. The slab was cut from the crystal at rev-vdW-DF2's lattice (a = 4.891 Å), and is 6.7 Å thick, with its lowest 44% of atoms held and Si outermost. In rev-vdW-DF2 it had the lowest surface energy of 15 endings of 5 low-index faces that aren't polar, each in its smallest cell, at chemical potentials midway between those of the film's equilibria with its two neighbouring solids. In rev-vdW-DF2's tests of this slab with Cl, CO and an adatom, a finer k-mesh than the energies' moved an energy of adsorption by up to 0.008 eV (0.5%), a wider cell (where the site was the same) by 0.005 eV (0.3%), and more held layers by 0.05 eV (3.1%), where the percentages are of those energies' mean size.", "method": "Plane-wave PAW DFT in our DFT code. rev-vdW-DF2 made the structures and vibrations, from starts that learned potentials proposed, and r²SCAN+rVV10, optB88-vdW and RPBE are single points on those structures. optB88-vdW is close kin to rev-vdW-DF2, so their agreement shows little, and RPBE has no dispersion, so it binds large fragments too weakly. A star marks what is adsorbed. Each fragment is alone in its cell on a clean face, where a film that grows is crowded and rough. Energies are electronic, with no zero-point energy unless they say so. The slab is Mo48Si24, with its lowest 32 atoms held, in a cell of 1.35 nm² by 22.5 Å, with a dipole correction. Its k-mesh is 2×2 shifted for structures and 3×3 shifted for energies, which are extrapolated from a Gaussian smearing of 0.2 eV. Each energy had a search for lower electronic states. rev-vdW-DF2's also tested for a magnet, and the other methods have spin only where it found one. Wavenumbers are with the slab held still, so by the reduced mass the stretch of a bond to one of its atoms is too low, by up to about half where that atom is much the lighter. Reactants and products are each at their lowest found, and apart, from runs that aren't among those timed here. Atoms count as bonded within 1.22 times the sum of their covalent radii plus 0.1 Å, and hollows of different stacking aren't told apart.", "search": "The learned potential PET-MAD began 18 scans and 40 guesses with the bonds half made, and refined the lowest. Another learned potential climbed from 32 copies of the lowest tops. DFT tried 1 of the lowest paths, and a lower one may exist. Moves between sites and conformers are taken to be faster than the step. One calculator jumped between all these structures, which is the likely cause of any warning on its trajectory's energy.", "known_errors": ["Against 15 barriers of small molecules on Ru, Rh, Ir and NiAl, derived from measurements (three are those of functionals that match molecular beams, one of them RPBE), the mean absolute error was 0.41 eV (46% of the mean size) in rev-vdW-DF2, 0.50 (55%) in r²SCAN+rVV10, 0.35 (39%) in optB88-vdW and 0.16 (18%) in RPBE. On average rev-vdW-DF2 put the 7 from the gas 0.56 eV (77%) too low, the 5 splittings on the surface 0.29 eV (31%) too low and the 3 recombinations 0.28 eV (22%) too high. In rev-vdW-DF2, 29 differences between them of over 0.2 eV (0.87 on average) were 58% off, and 86% had the right sign. So rev-vdW-DF2 missed our pass mark (0.2 eV and 25%, with differences under 50% off and 85% right in sign). RPBE met it. Trends between faces are barely tested. No measured case had a halogen, a precursor or a large ligand, or was on Mo or a silicide.", "In all 26 whole reactions that were checked against tabulated enthalpies (of metal halides, carbonyls and RuO₄), all four methods put the way from the gaseous precursor to the film too far uphill, by a mean 1.6 to 1.9 eV a molecule (47% to 57% of the mean size). Their spread doesn't show this error, and how it's shared among the steps is unknown.", "A random 162 steps were searched again on PET-MAD alone, about three times as hard and from another seed. In rev-vdW-DF2 its top was over 0.1 eV lower (about 14% of a typical barrier) in 24, and that much higher in 11. Only 10 of the lower ones were converged saddles that lead to the products, and those were at most 0.5 eV lower.", "As a test of the program alone, VASP made r²SCAN+rVV10 single points on the same structures for 1099 steps of smaller fragments without spin. Its barriers differed from our DFT code's by a mean 0.004 eV (0.6% of their mean size), and by at most 0.03."], "outcome": "The top is a saddle that was converged on DFT's forces, with a negative curvature along its mode. DFT relaxations from its two sides gave the structures before and after it. Those could stop at 0.05 eV/Å, so either may be a shelf and no true minimum. It's the highest point of a path of several stages, not all of which DFT followed.", "top_above_the_reactants_eV": {"rev-vdW-DF2": 1.51, "r²SCAN+rVV10": 1.57, "optB88-vdW": 1.53, "RPBE": 1.47, "range": "0.10 eV, 7% of their mean size (0.06 eV without RPBE)"}, "reaction_energy_eV": {"rev-vdW-DF2": 1.5, "r²SCAN+rVV10": 1.58, "optB88-vdW": 1.5, "RPBE": 1.42, "range": "0.16 eV, 11% of their mean size (0.08 eV without RPBE)", "signs": "agree"}, "rates": {"about": "By transition-state theory, at kT/h over the highest in free energy of the top and the two sides, with no tunnelling, diffusion or count of equivalent paths. Where two fragments meet, a constant is per site, and is to be multiplied by both coverages. The adsorbate's atoms vibrate harmonically on a rigid slab, with imaginary modes and those under 50 cm⁻¹ raised to that, which understates the entropy of what is loosely bound.", "°C": [200, 300, 400], "forward": {"rev-vdW-DF2_zero_point_change_to_the_top_eV": -0.08, "rev-vdW-DF2_prefactor_over_the_top_at_300_°C_per_s": "8.7e+12", "log10_rate_constant_per_s": {"rev-vdW-DF2": [-2.5, 0.3, 2.3], "r²SCAN+rVV10": [-3.3, -0.2, 1.8], "optB88-vdW": [-2.5, 0.2, 2.2], "RPBE": [-1.9, 0.8, 2.6], "range": [1.4, 1.0, 0.8], "range_without_RPBE": [0.8, 0.5, 0.5]}}, "backward": {"rev-vdW-DF2_zero_point_change_to_the_top_eV": -0.12, "rev-vdW-DF2_prefactor_over_the_top_at_300_°C_per_s": "8.4e+11", "log10_rate_constant_per_s": {"rev-vdW-DF2": [13.0, 12.9, 12.7], "r²SCAN+rVV10": [13.0, 13.1, 12.9], "optB88-vdW": [12.9, 12.7, 12.6], "RPBE": [12.8, 12.6, 12.5], "range": [0.2, 0.5, 0.4], "range_without_RPBE": [0.1, 0.4, 0.3]}}}, "in_rev-vdW-DF2": {"apart": {"MoF*": "Mo to 3 Mo and 3 Si", "H*": "H to 3 Mo", "Mo*": "Mo to 3 Mo and 3 Si", "HF*": "no bond to the slab"}, "along_the_path": {"before": {"eV_against_the_top_on_the_structures_mesh": -1.15, "parting_Mo1–F2_Å": 1.9, "forming_F2–H3_Å": 2.56, "bonded": "Mo to 3 Mo and 3 Si; H to 1 Si"}, "top": {"eV_against_the_top_on_the_structures_mesh": 0.0, "parting_Mo1–F2_Å": 2.16, "forming_F2–H3_Å": 1.21, "bonded": "Mo to 3 Mo and 3 Si; H to 1 Si"}, "after": {"eV_against_the_top_on_the_structures_mesh": -0.21, "parting_Mo1–F2_Å": 2.42, "forming_F2–H3_Å": 0.96, "bonded": "Mo to 3 Mo and 3 Si"}}, "at_the_top": {"bonds_to_the_slab_Å": {"Mo1–Mo(s)": [2.45, 2.75, 2.76], "Mo1–Si(s)": [2.55, 2.71, 2.72], "H3–Si(s)": [1.9]}, "own_bonds_Å": {"Mo1–F2": 2.16, "Mo1–H3": 2.03, "F2–H3": 1.21}, "bader_charge_e": 0.07, "bader_charges_e": {"Mo1": 0.48, "F2": -0.65, "H3": 0.25}, "work_function_eV": {"clean": 4.7, "with_it": 4.9}, "d_band_centre_of_the_bonded_atoms_when_clean_eV": -0.36, "largest_move_of_a_slab_atom_Å": 0.16, "wavenumbers_cm-1": "1062i 33 84 153 175 219 453 624 1201", "structure_Å": "Mo1 0.00 0.00 0.83; F2 -0.51 -0.79 2.78; H3 -0.98 -1.44 1.87; Mo(s) 0.63 -1.25 -1.55; Mo(s) -1.38 0.17 -1.55; Mo(s) 1.12 1.57 -0.68; Si(s) -1.28 2.27 0.12; Si(s) 2.58 -0.46 0.11; Si(s) -1.41 -2.00 0.11"}}, "run_times": ["a search for a fragment's poses with the learned potential PET-MAD (74 atoms): 195 s on 16 vCPUs (AMD EPYC).", "a search for a step's saddles with the learned potential PET-MAD (75 atoms): 2,011 s on 16 vCPUs (AMD EPYC).", "rev-vdW-DF2 search for a saddle and its ends in our DFT code, with the learned potential PET-MAD choosing the steps (75 atoms): 974 s on 16 vCPUs (AMD EPYC).", "rev-vdW-DF2 relaxation of a slab in our DFT code (72 atoms): 31 s on 16 vCPUs (AMD EPYC).", "rev-vdW-DF2 single point on a slab in our DFT code, with a search for lower electronic states, 3 runs (72 to 75 atoms): 19 to 417 s each on 16 vCPUs (AMD EPYC).", "r²SCAN+rVV10 single point on a slab in our DFT code, with a search for lower electronic states, 2 runs (72 to 75 atoms): 95 to 180 s each on 16 vCPUs (AMD EPYC).", "optB88-vdW single point on a slab in our DFT code, with a search for lower electronic states, 2 runs (72 to 75 atoms): 30 to 70 s each on 16 vCPUs (AMD EPYC).", "RPBE single point on a slab in our DFT code, with a search for lower electronic states, 2 runs (72 to 75 atoms): 39 to 51 s each on 16 vCPUs (AMD EPYC).", "searches for saddles and their ends with a learned potential, and not DFT (75 atoms): 30 s on one shared H100.", "rev-vdW-DF2 force constants of an adsorbate by finite differences in our DFT code (75 atoms): 317 s on 16 vCPUs (AMD EPYC)."]}